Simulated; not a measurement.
{"formula": "MgTi2O2(PO4)2", "space_group": "P2_1/c", "property": "relaxed structure and formation energy", "method": {"name": "r²SCAN", "program": "dft", "known_error": "On oxides and halides in our tests, it missed measured formation enthalpies by 0.07 eV per atom and volumes by 1% on average. Its competing phases and elements may have used any of our builds. Put on one zero, their energies agreed within 0.13 meV per atom in nine of ten, but about one magnetic run in fifty ended in another state."}, "notes": ["A learned potential took the relaxation's first steps, and DFT finished it. No distortion of lower symmetry was looked for, except any that an order of spins or orbitals brings, so the crystal may be unstable against one.", "The hull is built from a list of measured and predicted phases of these elements, in the same method. Most of those were relaxed by a learned potential and then loosely by DFT, which in a few left the potential's cell as it was.", "In our tests the cohesive energies of 22 transition metals missed by 0.4 eV per atom on average, and a compound carries its elements' errors in proportion.", "A label such as O1 counts that element's sites, in the structure's order.", "In a wide-gap oxide of Ti, V, Nb, Ta, Mo or W, the gap in r²SCAN is typically 0 to 15% below the measured edge of absorption, by our tests."], "structure": {"cell": {"a": 7.36, "b": 7.404, "c": 7.323, "beta": 119.47}, "sites": [["Mg", "2a", 0, 0, 0], ["Ti", "4e", 0.2665, 0.2225, 0.793], ["P", "4e", 0.2444, 0.6216, 0.9947], ["O", "4e", 0.0593, 0.7481, 0.4134], ["O", "4e", 0.2139, 0.0034, 0.3136], ["O", "4e", 0.2313, 0.1607, 1.0015], ["O", "4e", 0.2592, 0.5083, 0.1768], ["O", "4e", 0.443, 0.7336, 0.0716]], "relaxed_in": "r²SCAN", "before_relaxation": {"source": "a calculated one from the Materials Project", "space_group": "P2_1/c", "cell": {"a": 7.433, "b": 7.47, "c": 7.448, "beta": 119.71}, "sites": [["Mg", "2a", 0, 0, 0], ["Ti", "4e", 0.2666, 0.2215, 0.7944], ["P", "4e", 0.2446, 0.6202, 0.9944], ["O", "4e", 0.0591, 0.7496, 0.4142], ["O", "4e", 0.2137, 0.0042, 0.314], ["O", "4e", 0.2313, 0.1578, 0.9999], ["O", "4e", 0.261, 0.5066, 0.1753], ["O", "4e", 0.4428, 0.7329, 0.0718]]}}, "values": {"formation_energy_eV_per_atom": -2.928, "energy_above_hull_meV_per_atom": 0, "cohesive_energy_eV_per_atom": 6.01, "band_gap_eV": 3.69, "gap_is_direct": false, "least_direct_gap_eV": 3.8, "density_g_per_cm3": 3.27, "volume_Å3_per_atom": 11.58, "magnetic_order": "none", "dimensions_of_bonding": 3, "is_polar": false, "nearest_neighbours_Å": {"P–O": 1.53, "Ti–O": 1.73, "Mg–O": 2.05}, "neighbours": {"Mg": "6 O (2 at 2.05, 2 at 2.06 and 2 at 2.07 Å) [MgO₆ octahedron, angles 78 to 102°]", "Ti": "6 O at 1.73 to 2.20 Å [TiO₆ octahedron, uneven bonds, angles 73 to 102°]", "P": "4 O (3 at 1.53 and 1 at 1.54 Å)", "O1 and O2": "1 P at 1.53 to 1.54 Å, 1 Mg at 2.05 to 2.06 Å and 1 Ti at 2.09 to 2.12 Å", "O3": "2 Ti at 1.73 and 2.20 Å and 1 Mg at 2.07 Å", "O4 and O5": "1 P at 1.53 Å and 1 Ti at 1.89 to 1.90 Å (P–O–Ti 149 to 157°)"}, "shortest_distances_of_other_pairs_Å": {"Mg–Ti": 2.92, "Ti–Ti": 3.68}, "lowest_mixture_of_other_formulas": [{"formula": "MgTi4(PO4)6", "space_group": "R-3", "share_of_atoms": 0.467, "formation_energy_eV_per_atom": -2.796, "structure_is_from": "the Materials Project"}, {"formula": "Mg2P2O7", "space_group": "P2_1/c", "share_of_atoms": 0.293, "formation_energy_eV_per_atom": -2.772, "structure_is_from": "the Materials Project"}, {"formula": "TiO2", "space_group": "I4_1/amd", "share_of_atoms": 0.24, "formation_energy_eV_per_atom": -3.326, "structure_is_from": "the Materials Project"}], "energy_above_that_mixture_meV_per_atom": -12}, "measured": ["Measured: band gap 3.37 eV (powder, diffuse reflectance)."], "notes_on_the_results": {"notes": ["Through its 6 O, Mg shares faces with 2 Ti, and corners with 2 Ti and 4 P. Through its 6 O, Ti shares a face with 1 Mg, and corners with 1 Mg, 2 Ti (Ti–O–Ti 139°) and 4 P. Through its 4 O, P shares corners with 2 Mg and 4 Ti.", "The formation energy is relative to hcp Mg, ω-Ti (lower in r²SCAN than its usual form), black P (measured enthalpies usually start from red P or else from white P, which lies higher) and O₂ molecules.", "The TiO₂ in the mixture lies 14 meV per atom below its usual form, which is in space group P4_2/mnm (COD 9001681).", "Learned potentials relaxed some other structures of this formula and put them higher, and DFT didn't calculate them. The nearest is in space group Fdd2, and is estimated to lie about 120 meV per atom higher.", "The relaxed crystal is itself among the listed phases, one from the Materials Project, and the Materials Project or the COD lists a sample in its space group.", "No moments survive from a start with parallel spins.", "The band gap is indirect, from a point near k = (0.5, 0.43, 0) to Γ. The least direct gap lies at a point near k = (0.5, 0.4, 0). Here k is in the reciprocal axes of the conventional cell."]}, "run_times": {"relaxation_and_ground_state": ["r²SCAN single point, 2 runs (30 atoms): 19 s (36 k-points, spin-polarised) and 44 s (5×5×5 k-mesh) on 4 vCPUs.", "r²SCAN relaxation (30 atoms, 36 k-points, 6 steps): 26 s on 4 vCPUs (AMD EPYC 9R45).", "r²SCAN single point with band energies, 3 runs (30 atoms, 36 k-points): from 5 s (bands at 16 k-points) to 17 s (bands at 75 k-points) on 16 vCPUs (AMD EPYC), summing to 32 s.", "Together these used 14 vCPU-minutes."]}}